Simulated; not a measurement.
{"formula": "BaPtAu11", "space_group": "C2/m", "property": "relaxed structure and formation energy", "method": {"name": "r²SCAN", "program": "dft", "known_error": "On alloys and other crystals with few anions or none in our tests, it missed measured formation enthalpies by 0.05 eV per atom and volumes by 1.5% on average. Its competing phases and elements may have used any of our builds. Put on one zero, their energies agreed within 0.13 meV per atom in nine of ten, but about one magnetic run in fifty ended in another state."}, "notes": ["A learned potential took the relaxation's first steps, and DFT finished it. No distortion of lower symmetry was looked for, except any that an order of spins or orbitals brings, so the crystal may be unstable against one.", "The values with spin–orbit coupling rest on a further run, with no atom moved. All the others leave it out.", "The hull is built from a list of measured and predicted phases of these elements, in the same method. Most of those were relaxed by a learned potential and then loosely by DFT, which in a few left the potential's cell as it was.", "In our tests the cohesive energies of 22 transition metals missed by 0.4 eV per atom on average, and a compound carries its elements' errors in proportion.", "The states at the Fermi level are averaged over about 0.1 eV.", "A label such as Au1 counts that element's sites, in the structure's order.", "The formation energy is relative to bcc Ba, fcc Pt and fcc Au.", "Our list of phases has no other structure of this formula, so none was compared."], "structure": {"cell": {"a": 5.713, "b": 13.273, "c": 7.206, "beta": 111.62}, "sites": [["Ba", "2a", 0, 0, 0], ["Pt", "2c", 0, 0, 0.5], ["Au", "2d", 0, 0.5, 0.5], ["Au", "4e", 0.25, 0.25, 0], ["Au", "8j", 0.109, 0.3902, 0.2212], ["Au", "8j", 0.1486, 0.1751, 0.3534]], "relaxed_in": "r²SCAN", "before_relaxation": {"source": "a calculated one from the Alexandria database", "space_group": "C2/m", "cell": {"a": 5.698, "b": 13.412, "c": 7.345, "beta": 110.83}, "sites": [["Ba", "2a", 0, 0, 0], ["Pt", "2c", 0, 0, 0.5], ["Au", "2d", 0, 0.5, 0.5], ["Au", "4e", 0.25, 0.25, 0], ["Au", "8j", 0.1096, 0.3901, 0.2222], ["Au", "8j", 0.1493, 0.1756, 0.3536]]}}, "values": {"formation_energy_eV_per_atom": -0.229, "energy_above_hull_meV_per_atom": 13, "cohesive_energy_eV_per_atom": 3.72, "band_gap_eV": 0.0, "states_at_fermi_level_per_eV_per_atom": 0.28, "unenhanced_sommerfeld_coefficient_mJ_per_K2_per_mol_of_atoms": 0.66, "density_g_per_cm3": 16.34, "volume_Å3_per_atom": 19.54, "magnetic_order": "none", "formation_energy_with_spin_orbit_eV_per_atom": -0.224, "band_gap_with_spin_orbit_eV": 0.0, "states_at_fermi_level_with_spin_orbit_per_eV_per_atom": 0.28, "dimensions_of_bonding": 3, "is_polar": false, "nearest_neighbours_Å": {"Au–Au": 2.73, "Pt–Au": 2.8, "Ba–Au": 3.32}, "neighbours": {"Ba": "18 Au at 3.32 to 3.68 Å and 2 Pt at 3.60 Å", "Pt": "10 Au (4 at 2.80, 4 at 2.81 and 2 at 2.86 Å) and 2 Ba at 3.60 Å [icosahedron]", "Au1": "8 Au (4 at 2.73 and 4 at 3.00 Å), 2 Pt at 2.86 Å and 2 Ba at 3.68 Å [icosahedron]", "Au2": "10 Au at 2.76 to 2.98 Å and 2 Ba at 3.61 Å [icosahedron]", "Au3": "9 Au at 2.73 to 3.23 Å, 1 Pt at 2.80 Å and 2 Ba at 3.50 and 3.56 Å [distorted icosahedron]", "Au4": "1 Pt at 2.81 Å, 11 Au at 2.82 to 3.48 Å and 1 Ba at 3.32 Å"}, "lowest_mixture_of_other_formulas": [{"formula": "BaAu13", "space_group": "Fm-3c", "share_of_atoms": 0.646, "formation_energy_eV_per_atom": -0.215, "structure_is_by_analogy": true}, {"formula": "Ba2Pt5Au5", "space_group": "Pmmm", "share_of_atoms": 0.185, "formation_energy_eV_per_atom": -0.563, "structure_is_from": "Alexandria"}, {"formula": "Au", "share_of_atoms": 0.169}], "energy_above_that_mixture_meV_per_atom": 13}, "notes_on_the_results": {"notes": ["The relaxed crystal is itself among the listed phases, one from Alexandria.", "No lower state came from starting with parallel spins."]}, "run_times": {"relaxation_and_ground_state": ["The learned potential PET-MAD, first guess at the structure, which DFT may not use (13 atoms): 18 s on 4 vCPUs (Intel Xeon).", "r²SCAN single point, 2 runs (13 atoms): 18 s (144 k-points, light settings) and 19 s (45 k-points, spin-polarised) on 4 vCPUs (AMD EPYC).", "r²SCAN single point, 3 runs (13 atoms): from 14 s (144 k-points, spin-polarised, light settings) to 21 s (420 k-points) on 16 vCPUs (AMD EPYC), summing to 54 s.", "r²SCAN relaxation (13 atoms, 192 k-points, 5 steps): 21 s on 16 vCPUs (AMD EPYC).", "r²SCAN single point with band energies (13 atoms, 240 k-points, bands at 257 k-points): 35 s on 16 vCPUs (AMD EPYC).", "r²SCAN single point with density of states (13 atoms, 80 k-points, 640-point k-mesh for the density of states): 25 s on 16 vCPUs (AMD EPYC).", "r²SCAN+SOC single point with density of states (13 atoms, 80 k-points, 640-point k-mesh for the density of states): 79 s on 16 vCPUs (AMD EPYC).", "Together these used 61 vCPU-minutes."]}}